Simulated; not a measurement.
{"title": "The residual resistivity of Mo (bcc) with Ga on sites of Mo, 12.0 for each 100 of all its sites", "composition, at.%": {"Mo": 88.0, "Ga": 12.0}, "the perfect crystal": "Mo (bcc), Im-3m (229)", "series": ["The residual resistivity of Mo (bcc) with Ga on sites of Mo", "The residual resistivity of Mo (bcc) with defects, about 12 for each 100 of all the crystal's sites", "The residual resistivity of metals with Ga on sites of the host, about 12 for each 100 of all the crystal's sites"], "method": "The Kubo–Greenwood formula, summed by our own script on the levels and velocities of plane-wave PAW DFT in VASP 6.6.1, in r²SCAN, PBEsol and LDA, all on structures that PBEsol relaxed at 400 eV on 2×2×2 k-points. Each method has one self-consistent run on each cell, on 8 other inequivalent k-points, at 400 eV, with a Gaussian smearing of 0.1 eV and the PBE PAW datasets Ga and Mo. The runs have no spin, and no moments were tried. A periodic cell conducts perfectly by itself, so each one's conductivity, as a mean over directions, was summed with an added scattering rate η of 0.1 to 0.5 eV (a Lorentzian's half width), and fitted to 1/(ρ + aη) + cη. The result is the cells' mean ρ, and the extrapolation is our own. The atoms are at rest, so it leaves out phonons, as well as grain boundaries, surfaces, spin–orbit coupling and localisation beyond the cell.", "structures found by": "Three supercells of different shapes each had 200 Mo sites. In each, 24 random Mo atoms were replaced by Ga. Each cell was shaken and relaxed on the learned potential PET-MAD, and PBEsol then relaxed its atoms and its cell. The disorder is frozen in, and wasn't annealed. We didn't calculate whether the crystal would hold so much, or would hold it in this form, so a real film may instead have other defects, clusters or a second phase.", "our tests": "We compared about 680 of our results with about 3 defects for each 100 sites, in PBEsol, with the dilute limit by another method and program, which they needn't match exactly. In hosts with ample carriers, about 530 defects with no spin gave a median of 0.99 times that limit, with four fifths between 0.78 and 1.22 times, and all between 0.3 and 2.5. Another 70 weak scatterers, whose limit is under 5 µΩ·cm, gave 0.8 to 2.3 times, and 34 that were run with spin 0.2 to 1.9. In semimetals and other hosts with few carriers, 46 gave 0.1 to 3.3 times. That leaves out the cases that we call unresolved and ten whose guests lay in another place, and no larger amount was compared. The functionals share these errors, so their spread is no bound on them.", "lab check": "This method narrowly passed its lab check on crystals. r²SCAN (or PBEsol, for three with moments) was off by a factor of 1.32 on average, where our limit for passing is 1.35, against the measured residual resistivities of 21 crystals with 2 to 26% of vacancies or solutes. It gave 0.6 to 1.3 times the measured value, but 3.5 times for one nitride whose perfect crystal is unstable. It put in the right order all ten pairs that differ only in amount, and whose measured values differ by over 20%. None had interstitials or exchanged atoms, and none was of NiAl, TiN, Ru, Mo, Rh or Ir.", "results": {"r²SCAN": {"the residual resistivity, in µΩ·cm": 84.2, "the same from each cell alone, µΩ·cm": [89.7, 85.9, 76.9], "the same from η of 0.2 to 0.6 eV, µΩ·cm": 85.8, "the same for the perfect crystal, which should give zero, µΩ·cm": 0.1, "states at the Fermi level, per eV and atom": 0.55, "the perfect crystal's states there": 0.52}, "PBEsol": {"the residual resistivity, in µΩ·cm": 81.2, "the same from each cell alone, µΩ·cm": [87.1, 83.2, 73.2], "the same from η of 0.2 to 0.6 eV, µΩ·cm": 82.8, "the same for the perfect crystal, which should give zero, µΩ·cm": 0.1, "states at the Fermi level, per eV and atom": 0.6, "the perfect crystal's states there": 0.57}, "LDA": {"the residual resistivity, in µΩ·cm": 80.1, "the same from each cell alone, µΩ·cm": [86.1, 82.1, 72.1], "the same from η of 0.2 to 0.6 eV, µΩ·cm": 81.7, "the same for the perfect crystal, which should give zero, µΩ·cm": 0.1, "states at the Fermi level, per eV and atom": 0.6, "the perfect crystal's states there": 0.57}}, "the methods' range, as % of their mean": 5, "the resistivity over the number of defects for each 100 of all the sites, µΩ·cm": {"r²SCAN": 7.0, "PBEsol": 6.8, "LDA": 6.7}, "each element's rough share of the states at the Fermi level within the atoms' spheres, in r²SCAN, %": {"Mo": 96, "Ga": 4}, "the relaxed cells, in PBEsol": {"density, g/cm³": 10.2, "the perfect crystal's density, g/cm³": 10.5, "swelling over the perfect crystal with as many sites, % by volume (unsure by 0.5 points or more)": -0.8, "the largest principal strain of any cell against the perfect crystal, at equal volumes, % (unsure by up to 2 points)": 0.2, "rms move of the atoms from their sites, Å": 0.05, "shortest and typical distance from an atom of the first element to the nearest of the second, Å": {"Ga–Ga": [2.7, 2.97], "Ga–Mo": [2.65, 2.69], "Mo–Mo": [2.59, 2.65]}}, "the first cell": {"vectors, Å": [[-3.106, -6.224, -12.479], [3.112, -12.44, 6.234], [-13.997, -1.55, 4.682]], "atoms, Å": [["Ga", -1.55, -14.03, -7.81], ["Ga", -12.44, -12.45, -6.2], ["Ga", -12.45, -18.66, 0.06], ["Ga", -9.34, -15.56, -3.07], ["Ga", -13.94, -13.98, -1.59], ["Ga", -9.34, -9.35, -6.26], ["Ga", -1.58, -7.79, -7.79], ["Ga", 0.03, -12.44, -3.13], ["Ga", -6.22, -15.55, 3.11], ["Ga", 0.03, -12.43, 0.02], ["Ga", -14.0, -7.72, -1.58], ["Ga", -12.47, -9.38, -0.03], ["Ga", -3.06, -6.23, -3.16], ["Ga", -3.1, -12.44, 3.12], ["Ga", -12.48, -9.32, 3.14], ["Ga", -10.83, -10.88, 4.72], ["Ga", -3.08, -6.21, 0.03], ["Ga", -6.23, -12.48, 6.23], ["Ga", -9.41, -6.25, 3.06], ["Ga", -6.17, -6.22, 3.12], ["Ga", -1.58, -1.56, -1.56], ["Ga", -9.33, -12.42, 9.32], ["Ga", -6.22, -9.26, 6.17], ["Ga", -1.62, -7.79, 4.67], ["Mo", -9.38, -18.64, -3.16], ["Mo", -7.75, -17.11, -4.68], ["Mo", -6.28, -15.57, -6.22], ["Mo", -6.25, -18.68, -3.15], ["Mo", -4.64, -17.11, -4.69], ["Mo", -3.12, -15.57, -6.22], ["Mo", -1.51, -17.1, -4.68], ["Mo", -13.98, -14.01, -4.63], ["Mo", -14.0, -17.08, -1.53], ["Mo", -12.4, -15.62, -3.14], ["Mo", -10.85, -13.98, -4.65], ["Mo", -9.39, -12.45, -6.28], ["Mo", -7.72, -10.88, -7.79], ["Mo", -6.22, -9.33, -9.34], ["Mo", -4.67, -7.77, -10.97], ["Mo", -10.87, -17.13, -1.51], ["Mo", -7.74, -13.97, -4.66], ["Mo", -6.24, -12.42, -6.22], ["Mo", -4.66, -10.92, -7.79], ["Mo", -3.13, -9.35, -9.37], ["Mo", -7.76, -17.13, -1.55], ["Mo", -6.26, -15.56, -3.1], ["Mo", -4.66, -14.0, -4.72], ["Mo", -3.12, -12.43, -6.22], ["Mo", -1.56, -10.87, -7.83], ["Mo", -4.67, -17.1, -1.57], ["Mo", -3.13, -15.55, -3.12], ["Mo", -1.57, -14.0, -4.74], ["Mo", -0.04, -15.47, -3.1], ["Mo", -15.54, -9.29, -6.2], ["Mo", -13.98, -7.81, -7.78], ["Mo", -14.0, -10.87, -4.67], ["Mo", -12.39, -9.38, -6.23], ["Mo", -10.92, -7.77, -7.81], ["Mo", -12.41, -12.45, -3.18], ["Mo", -10.87, -10.88, -4.63], ["Mo", -7.75, -7.75, -7.82], ["Mo", -6.24, -6.21, -9.37], ["Mo", -12.41, -15.59, 0.0], ["Mo", -10.95, -13.98, -1.54], ["Mo", -9.31, -12.48, -3.11], ["Mo", -7.76, -10.9, -4.65], ["Mo", -6.26, -9.32, -6.23], ["Mo", -4.62, -7.8, -7.83], ["Mo", -3.17, -6.21, -9.33], ["Mo", -10.87, -17.08, 1.59], ["Mo", -9.32, -15.55, -0.04], ["Mo", -7.75, -13.97, -1.53], ["Mo", -6.2, -12.44, -3.12], ["Mo", -4.66, -10.89, -4.68], ["Mo", -3.15, -9.35, -6.23], ["Mo", -7.79, -17.13, 1.53], ["Mo", -6.2, -15.56, 0.03], ["Mo", -4.66, -13.99, -1.59], ["Mo", -3.08, -12.42, -3.11], ["Mo", -1.58, -10.9, -4.7], ["Mo", -3.1, -15.55, -0.02], ["Mo", -1.58, -14.01, -1.57], ["Mo", -0.01, -15.49, -0.01], ["Mo", -13.96, -7.78, -4.64], ["Mo", -12.49, -6.25, -6.25], ["Mo", -14.01, -10.96, -1.57], ["Mo", -12.44, -9.35, -3.1], ["Mo", -10.9, -7.77, -4.67], ["Mo", -9.36, -6.27, -6.24], ["Mo", -12.39, -12.37, -0.01], ["Mo", -10.86, -10.9, -1.57], ["Mo", -9.33, -9.32, -3.16], ["Mo", -7.76, -7.77, -4.65], ["Mo", -6.22, -6.22, -6.25], ["Mo", -4.67, -4.67, -7.81], ["Mo", -12.39, -15.57, 3.13], ["Mo", -10.94, -14.01, 1.55], ["Mo", -9.32, -12.43, 0.02], ["Mo", -7.77, -10.88, -1.55], ["Mo", -6.21, -9.32, -3.1], ["Mo", -4.66, -7.79, -4.72], ["Mo", -3.11, -6.18, -6.19], ["Mo", -9.28, -15.54, 3.1], ["Mo", -7.81, -13.97, 1.55], ["Mo", -6.21, -12.43, 0.0], ["Mo", -4.65, -10.89, -1.57], ["Mo", -3.1, -9.28, -3.13], ["Mo", -1.5, -7.83, -4.71], ["Mo", -4.67, -13.99, 1.5], ["Mo", -3.09, -12.42, 0.04], ["Mo", -1.57, -10.86, -1.58], ["Mo", -0.01, -9.4, -3.11], ["Mo", -1.54, -14.02, 1.55], ["Mo", 1.59, -14.01, 1.61], ["Mo", -15.57, -6.22, -3.19], ["Mo", -12.41, -6.2, -3.12], ["Mo", -10.88, -7.77, -1.59], ["Mo", -9.29, -6.19, -3.1], ["Mo", -7.76, -4.69, -4.7], ["Mo", -12.4, -12.4, 3.1], ["Mo", -10.85, -10.91, 1.58], ["Mo", -9.34, -9.33, -0.03], ["Mo", -7.77, -7.77, -1.56], ["Mo", -6.17, -6.2, -3.12], ["Mo", -4.68, -4.65, -4.71], ["Mo", -10.93, -13.99, 4.67], ["Mo", -9.31, -12.43, 3.12], ["Mo", -7.77, -10.89, 1.57], ["Mo", -6.22, -9.33, 0.01], ["Mo", -4.66, -7.78, -1.57], ["Mo", -1.54, -4.63, -4.72], ["Mo", -9.33, -15.54, 6.22], ["Mo", -7.84, -14.0, 4.67], ["Mo", -6.17, -12.46, 3.15], ["Mo", -4.68, -10.88, 1.53], ["Mo", -3.1, -9.28, -0.02], ["Mo", -1.45, -7.78, -1.55], ["Mo", -4.62, -14.04, 4.7], ["Mo", -1.55, -10.84, 1.54], ["Mo", 0.01, -9.41, 0.01], ["Mo", -1.48, -13.99, 4.7], ["Mo", -0.07, -12.45, 3.07], ["Mo", -12.4, -12.42, 6.28], ["Mo", -14.0, -4.67, -1.56], ["Mo", -14.07, -7.76, 1.52], ["Mo", -12.42, -6.21, 0.02], ["Mo", -10.9, -4.69, -1.55], ["Mo", -10.94, -7.8, 1.5], ["Mo", -9.3, -6.21, 0.06], ["Mo", -7.75, -4.69, -1.55], ["Mo", -6.26, -3.08, -3.12], ["Mo", -9.34, -9.26, 3.1], ["Mo", -7.76, -7.81, 1.53], ["Mo", -6.18, -6.22, 0.03], ["Mo", -4.68, -4.65, -1.57], ["Mo", -3.15, -3.17, -3.13], ["Mo", -10.91, -14.0, 7.75], ["Mo", -9.25, -12.44, 6.3], ["Mo", -7.84, -10.87, 4.64], ["Mo", -6.23, -9.29, 3.18], ["Mo", -4.66, -7.82, 1.56], ["Mo", -1.5, -4.61, -1.56], ["Mo", -7.77, -14.05, 7.82], ["Mo", -4.67, -10.87, 4.66], ["Mo", -3.14, -9.4, 3.09], ["Mo", -1.51, -7.78, 1.61], ["Mo", -0.07, -6.22, 0.01], ["Mo", -3.16, -12.44, 6.21], ["Mo", -1.51, -10.83, 4.68], ["Mo", -0.01, -9.36, 3.11], ["Mo", -0.04, -12.43, 6.24], ["Mo", 1.62, -10.88, 4.69], ["Mo", -13.98, -4.68, 1.56], ["Mo", -12.39, -6.24, 3.14], ["Mo", -10.93, -4.64, 1.53], ["Mo", -9.33, -3.08, -0.04], ["Mo", -12.43, -9.31, 6.28], ["Mo", -10.93, -7.81, 4.73], ["Mo", -7.78, -4.63, 1.52], ["Mo", -6.23, -3.11, 0.0], ["Mo", -10.9, -10.88, 7.73], ["Mo", -9.25, -9.27, 6.24], ["Mo", -7.82, -7.75, 4.62], ["Mo", -4.66, -4.61, 1.55], ["Mo", -3.13, -3.16, 0.02], ["Mo", -7.77, -10.83, 7.76], ["Mo", -4.57, -7.75, 4.7], ["Mo", -3.17, -6.22, 3.06], ["Mo", -1.5, -4.64, 1.59], ["Mo", 0.01, -3.13, 0.03], ["Mo", -0.02, -6.21, 3.1], ["Mo", -12.5, -3.08, 3.13], ["Mo", -12.39, -6.2, 6.25], ["Mo", -10.92, -4.64, 4.68], ["Mo", -9.36, -3.14, 3.11], ["Mo", -7.76, -1.57, 1.6], ["Mo", -7.83, -4.68, 4.63], ["Mo", -6.23, -3.16, 3.16], ["Mo", -4.67, -1.54, 1.56], ["Mo", -3.12, -6.23, -12.45]]}, "run_times": ["relaxations with the learned potential PET-MAD, and not DFT, 4 runs (200 atoms): 18 to 41 s each on 4 vCPUs (AMD EPYC, Intel Xeon).", "PBEsol relaxation, in VASP, 5 runs (200 atoms): 509 to 3,145 s each on 32 vCPUs (AMD EPYC, Intel Xeon).", "r²SCAN single point with optical matrix elements, in VASP, 6 runs (200 atoms): 1,888 to 4,624 s each on 32 vCPUs (AMD EPYC, Intel Xeon).", "PBEsol single point with optical matrix elements, in VASP, 6 runs (200 atoms): 1,168 to 2,515 s each on 32 vCPUs (AMD EPYC, Intel Xeon).", "LDA single point with optical matrix elements, in VASP, 6 runs (200 atoms): 1,130 to 2,623 s each on 32 vCPUs (AMD EPYC, Intel Xeon)."]}